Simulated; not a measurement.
{"formula": "Mg12In3Ga", "space_group": "P4/mmm", "property": "relaxed structure and formation energy", "method": {"name": "r²SCAN", "program": "dft", "known_error": "On alloys and other crystals with few anions or none in our tests, it missed measured formation enthalpies by 0.05 eV per atom and volumes by 1.5% on average. Its competing phases and elements may have used any of our builds. Put on one zero, their energies agreed within 0.13 meV per atom in nine of ten, but about one magnetic run in fifty ended in another state."}, "notes": ["A learned potential took the relaxation's first steps, and DFT finished it. No distortion of lower symmetry was looked for, except any that an order of spins or orbitals brings, so the crystal may be unstable against one.", "The hull is built from a list of measured and predicted phases of these elements, in the same method. Most of those were relaxed by a learned potential and then loosely by DFT, which in a few left the potential's cell as it was.", "The states at the Fermi level are averaged over about 0.1 eV.", "A label such as Mg1 counts that element's sites, in the structure's order.", "The formation energy is relative to hcp Mg, tetragonal In and α-Ga.", "Our list of phases has no other structure of this formula, so none was compared."], "structure": {"cell": {"a": 4.431, "c": 17.679}, "sites": [["Mg", "1a", 0, 0, 0], ["Mg", "1b", 0, 0, 0.5], ["Mg", "2g", 0, 0, 0.2542], ["Mg", "4i", 0, 0.5, 0.127], ["Mg", "4i", 0, 0.5, 0.3815], ["In", "1c", 0.5, 0.5, 0], ["In", "2h", 0.5, 0.5, 0.2537], ["Ga", "1d", 0.5, 0.5, 0.5]], "relaxed_in": "r²SCAN", "before_relaxation": {"source": "a calculated one from the Alexandria database", "space_group": "P4/mmm", "cell": {"a": 4.425, "c": 18.132}, "sites": [["Mg", "1a", 0, 0, 0], ["Mg", "1b", 0, 0, 0.5], ["Mg", "2g", 0, 0, 0.2546], ["Mg", "4i", 0, 0.5, 0.1273], ["Mg", "4i", 0, 0.5, 0.3815], ["In", "1c", 0.5, 0.5, 0], ["In", "2h", 0.5, 0.5, 0.254], ["Ga", "1d", 0.5, 0.5, 0.5]]}}, "values": {"formation_energy_eV_per_atom": -0.102, "energy_above_hull_meV_per_atom": 12, "cohesive_energy_eV_per_atom": 2.01, "band_gap_eV": 0.0, "states_at_fermi_level_per_eV_per_atom": 0.38, "unenhanced_sommerfeld_coefficient_mJ_per_K2_per_mol_of_atoms": 0.89, "density_g_per_cm3": 3.38, "volume_Å3_per_atom": 21.7, "magnetic_order": "none", "dimensions_of_bonding": 3, "is_polar": false, "nearest_neighbours_Å": {"Mg–Ga": 3.05, "Mg–Mg": 3.05, "Mg–In": 3.13}, "neighbours": {"Mg1, Mg3 and Mg4": "4 In at 3.13 to 3.15 Å and 8 Mg at 3.13 to 3.16 Å [cuboctahedron]", "Mg2": "8 Mg at 3.05 Å and 4 Ga at 3.13 Å [cuboctahedron]", "Mg5": "8 Mg (2 at 3.05, 4 at 3.13 and 2 at 3.16 Å), 2 Ga at 3.05 Å and 2 In at 3.16 Å [cuboctahedron]", "In1 and In2": "12 Mg at 3.13 to 3.16 Å [cuboctahedron]", "Ga": "12 Mg (8 at 3.05 and 4 at 3.13 Å) [cuboctahedron]"}, "lowest_mixture_of_other_formulas": [{"formula": "Mg3In", "space_group": "Pm-3m", "share_of_atoms": 0.75, "formation_energy_eV_per_atom": -0.111, "structure_is_from": "the Materials Project"}, {"formula": "Mg5Ga2", "space_group": "Ibam", "share_of_atoms": 0.219, "formation_energy_eV_per_atom": -0.142, "structure_is_from": "the Materials Project"}, {"formula": "Mg", "share_of_atoms": 0.031}], "energy_above_that_mixture_meV_per_atom": 12}, "notes_on_the_results": {"notes": ["The relaxed crystal is itself among the listed phases, one from Alexandria.", "No moments survive from a start with parallel spins."]}, "run_times": {"relaxation_and_ground_state": ["The learned potential PET-MAD, first guess at the structure, which DFT may not use (16 atoms): 16 s on 4 vCPUs (AMD EPYC).", "r²SCAN single point, 3 runs (16 atoms): from 12 s (98 k-points, light settings) to 23 s (32 k-points, spin-polarised) on 4 vCPUs (AMD EPYC), summing to 49 s.", "r²SCAN single point (16 atoms, 676 k-points): 16 s on 16 vCPUs (AMD EPYC).", "r²SCAN relaxation, 2 runs (16 atoms): 14 s (144 k-points, 5 steps) and 26 s (676 k-points, 4 steps) on 16 vCPUs (AMD EPYC).", "r²SCAN single point with band energies (16 atoms, 243 k-points, bands at 100 k-points): 14 s on 16 vCPUs (AMD EPYC).", "Together these used 23 vCPU-minutes."]}}